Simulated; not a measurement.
{"formula": "La3Zr2TaN6", "space_group": "C2/m", "property": "Bader charges", "method": {"name": "r²SCAN, with Bader's analysis of the density", "program": "our DFT code", "known_error": "In our tests on over 100 crystals, our DFT code's and VASP's mean charges of an element differed by 0.01 e in the median, and by about 0.3 e at most, in perchlorates, where our DFT code's match a calculation with all the electrons."}, "notes": ["A Bader charge is not an oxidation state: in a salt it's usually smaller, and in an alloy it also counts how the atoms share the space.", "Our own script averages the atoms' charges, and gives any maximum of the density on a bond between two like atoms of a non-metal or metalloid to those atoms.", "Electrons between the atoms, as in an electride, count as an atom's unless the density has a maximum there.", "The values leave out spin–orbit coupling."], "structure": {"cell": {"a": 5.768, "b": 9.985, "c": 6.209, "beta": 108.06}, "sites": [["La", "2a", 0, 0, 0], ["La", "4g", 0, 0.3325, 0], ["Zr", "4h", 0, 0.1667, 0.5], ["Ta", "2d", 0, 0.5, 0.5], ["N", "4i", 0.2454, 0, 0.6984], ["N", "8j", 0.2258, 0.3396, 0.6964]], "relaxed_in": "r²SCAN", "starting_structure": "a calculated one from the Alexandria database"}, "values": {"mean_charges_e": {"La": 1.39, "Zr": 2.19, "Ta": 2.41, "N": -1.83}, "mean_basin_volumes_Å3": {"La": 19.1, "Zr": 11.4, "Ta": 10.8, "N": 13.2}}, "ground_state": {"method": "r²SCAN", "program": "our DFT code", "energy_above_hull_meV_per_atom": 33, "magnetic_order": "none"}, "run_times": {"this_property": ["Our DFT code, r²SCAN single point with Bader charges (12 atoms, 567 k-points): 14 s on 16 vCPUs (AMD EPYC)."]}}